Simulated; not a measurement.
{"formula": "Rb3AcF7", "space_group": "Cm", "property": "relaxed structure and formation energy", "method": {"name": "r²SCAN", "program": "our DFT code", "known_error": "On oxides and halides in our tests, it missed measured formation enthalpies by 0.07 eV per atom and volumes by 1% on average."}, "notes": ["A learned potential took the relaxation's first steps, and DFT finished it. No distortion of lower symmetry was looked for, except any that an order of spins or orbitals brings, so the crystal may be unstable against one.", "The values with spin–orbit coupling rest on a further run, with no atom moved and the spins started along c. All the others leave it out. In our tests on six compounds, our DFT code and VASP differed by 0.01 eV per atom on average in the coupling's effect on the formation energy.", "The hull is built from a list of measured and predicted phases of these elements, in the same method. Most of those were relaxed by a learned potential and then loosely by DFT, which in a few left the potential's cell as it was.", "The states at the Fermi level are averaged over about 0.1 eV.", "A label such as Rb1 counts that element's sites, in the structure's order.", "The formation energy is relative to bcc Rb, fcc Ac and F₂ molecules.", "Our list of phases has no other structure of this formula, so none was compared.", "Actinium has no stable isotope, so this crystal is radioactive.", "r²SCAN can give a metal moments that are too large, or that the real one lacks, and can choose the wrong order."], "caution": "Some of these results are doubtful; see the notes after them.", "values": {"formation_energy_eV_per_atom": -3.172, "energy_above_hull_meV_per_atom": 108, "cohesive_energy_eV_per_atom": 4.26, "band_gap_eV": 0.0, "states_at_fermi_level_per_eV_per_atom": 1.14, "unenhanced_sommerfeld_coefficient_mJ_per_K2_per_mol_of_atoms": 2.68, "density_g_per_cm3": 4.04, "volume_Å3_per_atom": 23.04, "magnetic_order": "ferromagnetic", "kind_of_order_is_decided_in_this_method": false, "net_moment_μB_per_formula_unit": 1.0, "formation_energy_with_spin_orbit_eV_per_atom": -3.189, "band_gap_with_spin_orbit_eV": 0.0, "states_at_fermi_level_with_spin_orbit_per_eV_per_atom": 0.72, "dimensions_of_bonding": 3, "is_polar": true, "nearest_neighbours_Å": {"Ac–F": 2.41, "Rb–F": 2.75}, "neighbours": {"Rb1": "7 F at 2.75 to 3.09 Å", "Rb2": "7 F at 2.75 to 2.97 Å", "Ac": "7 F (2 at 2.41, 3 at 2.42 and 2 at 2.43 Å)", "F1, F2, F3 and F5": "1 Ac at 2.41 to 2.43 Å and 3 Rb at 2.75 to 2.92 Å", "F4": "1 Ac at 2.42 Å and 3 Rb (1 at 2.87, 1 at 2.97 and 1 at 3.09 Å)"}, "lowest_mixture_of_other_formulas": [{"formula": "RbAcF4", "space_group": "Pnma", "share_of_atoms": 0.545, "formation_energy_eV_per_atom": -4.036, "structure_is_by_analogy": true}, {"formula": "RbF2", "space_group": "I4/mmm", "share_of_atoms": 0.273, "formation_energy_eV_per_atom": -2.038, "structure_is_from": "Alexandria"}, {"formula": "RbF", "space_group": "Fm-3m", "share_of_atoms": 0.182, "formation_energy_eV_per_atom": -2.87, "structure_is_from": "the Materials Project"}], "energy_above_that_mixture_meV_per_atom": 108}, "structure": {"cell": {"a": 9.274, "b": 8.854, "c": 7.544, "beta": 125.08}, "sites": [["Rb", "2a", 0, 0, 0], ["Rb", "4b", 0.0034, 0.2677, 0.5198], ["Ac", "2a", 0.4553, 0, 0.9837], ["F", "2a", 0.135, 0, 0.7492], ["F", "2a", 0.3604, 0, 0.2231], ["F", "2a", 0.6427, 0, 0.8549], ["F", "4b", 0.1348, 0.3041, 0.2439], ["F", "4b", 0.3674, 0.2268, 0.7679]], "relaxed_in": "r²SCAN", "before_relaxation": {"source": "a calculated one from the Alexandria database", "space_group": "Cm", "cell": {"a": 9.335, "b": 9.023, "c": 7.615, "beta": 124.82}, "sites": [["Rb", "2a", 0, 0, 0], ["Rb", "4b", 0.0047, 0.2672, 0.5233], ["Ac", "2a", 0.4596, 0, 0.9899], ["F", "2a", 0.1389, 0, 0.7501], ["F", "2a", 0.3618, 0, 0.2254], ["F", "2a", 0.6438, 0, 0.8591], ["F", "4b", 0.1398, 0.3091, 0.2481], ["F", "4b", 0.3703, 0.225, 0.7762]]}}, "notes_on_the_results": {"notes": ["The magnetic order is undecided, since the lowest states are too close to rank with confidence.", "Its Fermi level lies less than 0.1 eV below a gap of about 6.6 eV, with 1 hole between them for every 11 atoms. The crystal's carriers and moments are those of holes in its anions' p bands. A functional without exact exchange spreads such holes too far, and so can a hybrid on the same symmetric structure. A real crystal would probably trap them, on single anions or in bonds between two, and not be a magnetic metal.", "Spin–orbit coupling's change in the states at the Fermi level is so large that it may come from a sharp peak in the density of states, and is then unreliable."]}, "run_times": {"relaxation_and_ground_state": ["The learned potential PET-MAD, first guess at the structure, which DFT may not use (11 atoms): 12 s on 4 vCPUs (AMD EPYC).", "Our DFT code, r²SCAN single point, 7 runs (11 atoms): from 29 s (75 k-points, light settings) to 85 s (80 k-points, spin-polarised, light settings) on 4 vCPUs (Intel Xeon), summing to 8.3 min.", "Our DFT code, r²SCAN single point, 17 runs (spin-polarised): from 17 s (22 atoms, 50 k-points, light settings) to 17 min (22 atoms, 192 k-points) on 16 vCPUs, summing to 31 min.", "Our DFT code, r²SCAN relaxation (11 atoms, 144 k-points, spin-polarised, 7 steps): 2.9 min on 16 vCPUs (Intel Xeon).", "Our DFT code, r²SCAN single point with band energies, 2 runs (11 atoms, 384 k-points, spin-polarised): 2.8 min (bands at 25 k-points) and 11 min (bands at 242 k-points) on 16 vCPUs (Intel Xeon).", "Our DFT code, r²SCAN single point with density of states (11 atoms, 75 k-points, 600-point k-mesh for the density of states, spin-polarised): 78 s on 16 vCPUs (Intel Xeon).", "Our DFT code, r²SCAN+SOC single point with density of states (11 atoms, 75 k-points, 600-point k-mesh for the density of states): 6.4 min on 16 vCPUs (Intel Xeon).", "Together these used 15 vCPU-hours."]}}